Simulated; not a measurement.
{"formula": "Lu2GeO5", "space_group": "C2/c", "property": "infrared spectrum", "method": {"name": "r²SCAN, from the harmonic vibrations at Γ and the Born charges", "program": "dft", "known_error": "In our tests of r²SCAN on 200 measured infrared and Raman lines of 41 crystals, half of the frequencies were within 1.6% and nine in ten within 7%, soft ones worst, but no intensity was compared with a measurement."}, "notes": ["By symmetry, the optical modes are 24Ag + 24Bg, seen in Raman spectra alone; and 23Au + 22Bu, seen in infrared spectra alone.", "Only a few kinds of bond are examined in naming a mode's motion, so it may also stretch others.", "The lines are at their harmonic, transverse frequencies. Stability away from Γ wasn't calculated. Intensities are areas, averaged over directions and for a mole of the formula as it's written. A relative one has the largest as 100, and is null where symmetry forbids the line. Brackets give the direction of the field that is absorbed. Only the main shares of the kinetic energy are given.", "The remaining notes are on the crystal's structure and ground state.", "The gap in r²SCAN is typically 20 to 30% too narrow, by our tests."], "caution": "The crystal's structure or ground state is in some doubt; see the notes after the results.", "values": {"infrared_active_lines": 45, "strongest_line_cm-1": 549, "its_intensity_km_per_mol": 671, "total_intensity_km_per_mol": 5416, "highest_polar_longitudinal_frequency_cm-1": 863, "lines": [{"frequency_cm-1": 56, "symmetry": "Bu (⊥ b)", "relative_intensity": 0, "raman_active": false, "kinetic_energy": "Lu 74%, O 17%"}, {"frequency_cm-1": 71, "symmetry": "Bg", "relative_intensity": null, "raman_active": true, "kinetic_energy": "Lu 78%, O 16%"}, {"frequency_cm-1": 74, "symmetry": "Ag", "relative_intensity": null, "raman_active": true, "kinetic_energy": "Lu 77%, O 19%"}, {"frequency_cm-1": 74, "symmetry": "Bu (⊥ b)", "relative_intensity": 2, "raman_active": false, "kinetic_energy": "Lu 87%"}, {"frequency_cm-1": 80, "symmetry": "Au (∥ b)", "relative_intensity": 0, "raman_active": false, "kinetic_energy": "Lu 89%"}, {"frequency_cm-1": 82, "symmetry": "Ag", "relative_intensity": null, "raman_active": true, "kinetic_energy": "Lu 72%, O 18%"}, {"frequency_cm-1": 88, "symmetry": "Bg", "relative_intensity": null, "raman_active": true, "kinetic_energy": "Lu 82%"}, {"frequency_cm-1": 89, "symmetry": "Au (∥ b)", "relative_intensity": 0, "raman_active": false, "kinetic_energy": "Lu 89%"}, {"frequency_cm-1": 101, "symmetry": "Bg", "relative_intensity": null, "raman_active": true, "kinetic_energy": "Lu 82%"}, {"frequency_cm-1": 102, "symmetry": "Ag", "relative_intensity": null, "raman_active": true, "kinetic_energy": "Lu 44%, Ge 29%, O 27%"}, {"frequency_cm-1": 104, "symmetry": "Bu (⊥ b)", "relative_intensity": 1, "raman_active": false, "kinetic_energy": "Lu 79%, O 18%"}, {"frequency_cm-1": 108, "symmetry": "Au (∥ b)", "relative_intensity": 0, "raman_active": false, "kinetic_energy": "Lu 90%"}, {"frequency_cm-1": 121, "symmetry": "Bg", "relative_intensity": null, "raman_active": true, "kinetic_energy": "Lu 78%"}, {"frequency_cm-1": 125, "symmetry": "Bg", "relative_intensity": null, "raman_active": true, "kinetic_energy": "O 52%, Lu 27%, Ge 20%"}, {"frequency_cm-1": 126, "symmetry": "Ag", "relative_intensity": null, "raman_active": true, "kinetic_energy": "Lu 91%"}, {"frequency_cm-1": 131, "symmetry": "Ag", "relative_intensity": null, "raman_active": true, "kinetic_energy": "Lu 81%"}, {"frequency_cm-1": 137, "symmetry": "Bu (⊥ b)", "relative_intensity": 9, "raman_active": false, "kinetic_energy": "O 59%, Ge 23%, Lu 17%"}, {"frequency_cm-1": 137, "symmetry": "Bg", "relative_intensity": null, "raman_active": true, "kinetic_energy": "Lu 81%"}, {"frequency_cm-1": 139, "symmetry": "Au (∥ b)", "relative_intensity": 4, "raman_active": false, "kinetic_energy": "Lu 60%, O 28%"}, {"frequency_cm-1": 144, "symmetry": "Ag", "relative_intensity": null, "raman_active": true, "kinetic_energy": "Lu 65%, O 27%"}, {"frequency_cm-1": 146, "symmetry": "Au (∥ b)", "relative_intensity": 1, "raman_active": false, "kinetic_energy": "Ge 43%, Lu 33%, O 24%", "motion": "shifts GeO₄ groups"}, {"frequency_cm-1": 157, "symmetry": "Bu (⊥ b)", "relative_intensity": 4, "raman_active": false, "kinetic_energy": "Lu 82%, O 15%"}, {"frequency_cm-1": 159, "symmetry": "Bg", "relative_intensity": null, "raman_active": true, "kinetic_energy": "O 50%, Lu 47%"}, {"frequency_cm-1": 168, "symmetry": "Bu (⊥ b)", "relative_intensity": 18, "raman_active": false, "kinetic_energy": "O 45%, Ge 36%, Lu 20%", "motion": "shifts GeO₄ groups"}, {"frequency_cm-1": 169, "symmetry": "Au (∥ b)", "relative_intensity": 5, "raman_active": false, "kinetic_energy": "Lu 64%, O 28%"}, {"frequency_cm-1": 177, "symmetry": "Bg", "relative_intensity": null, "raman_active": true, "kinetic_energy": "O 65%, Lu 18%, Ge 17%"}, {"frequency_cm-1": 180, "symmetry": "Ag", "relative_intensity": null, "raman_active": true, "kinetic_energy": "Lu 61%, O 28%"}, {"frequency_cm-1": 188, "symmetry": "Bu (⊥ b)", "relative_intensity": 35, "raman_active": false, "kinetic_energy": "O 61%, Lu 20%, Ge 18%"}, {"frequency_cm-1": 190, "symmetry": "Au (∥ b)", "relative_intensity": 18, "raman_active": false, "kinetic_energy": "O 59%, Lu 28%"}, {"frequency_cm-1": 193, "symmetry": "Ag", "relative_intensity": null, "raman_active": true, "kinetic_energy": "O 38%, Lu 38%, Ge 24%"}, {"frequency_cm-1": 193, "symmetry": "Bg", "relative_intensity": null, "raman_active": true, "kinetic_energy": "Lu 46%, O 40%"}, {"frequency_cm-1": 195, "symmetry": "Au (∥ b)", "relative_intensity": 6, "raman_active": false, "kinetic_energy": "O 58%, Ge 24%, Lu 18%"}, {"frequency_cm-1": 199, "symmetry": "Ag", "relative_intensity": null, "raman_active": true, "kinetic_energy": "O 72%, Lu 23%"}, {"frequency_cm-1": 204, "symmetry": "Bg", "relative_intensity": null, "raman_active": true, "kinetic_energy": "Ge 37%, O 37%, Lu 26%"}, {"frequency_cm-1": 213, "symmetry": "Au (∥ b)", "relative_intensity": 14, "raman_active": false, "kinetic_energy": "O 53%, Ge 32%, Lu 15%", "motion": "shifts GeO₄ groups"}, {"frequency_cm-1": 229, "symmetry": "Bu (⊥ b)", "relative_intensity": 3, "raman_active": false, "kinetic_energy": "O 67%, Lu 23%"}, {"frequency_cm-1": 230, "symmetry": "Ag", "relative_intensity": null, "raman_active": true, "kinetic_energy": "O 53%, Ge 33%"}, {"frequency_cm-1": 255, "symmetry": "Bu (⊥ b)", "relative_intensity": 0, "raman_active": false, "kinetic_energy": "O 56%, Ge 23%, Lu 21%"}, {"frequency_cm-1": 266, "symmetry": "Bg", "relative_intensity": null, "raman_active": true, "kinetic_energy": "O 47%, Ge 46%"}, {"frequency_cm-1": 268, "symmetry": "Ag", "relative_intensity": null, "raman_active": true, "kinetic_energy": "O 52%, Ge 35%"}, {"frequency_cm-1": 268, "symmetry": "Au (∥ b)", "relative_intensity": 1, "raman_active": false, "kinetic_energy": "O 62%, Ge 23%"}, {"frequency_cm-1": 270, "symmetry": "Bu (⊥ b)", "relative_intensity": 6, "raman_active": false, "kinetic_energy": "O 47%, Ge 35%, Lu 17%"}, {"frequency_cm-1": 280, "symmetry": "Bg", "relative_intensity": null, "raman_active": true, "kinetic_energy": "O 52%, Ge 34%"}, {"frequency_cm-1": 281, "symmetry": "Au (∥ b)", "relative_intensity": 6, "raman_active": false, "kinetic_energy": "O 59%, Ge 34%"}, {"frequency_cm-1": 282, "symmetry": "Bu (⊥ b)", "relative_intensity": 27, "raman_active": false, "kinetic_energy": "O 91%", "motion": "stretches Lu–O"}, {"frequency_cm-1": 290, "symmetry": "Ag", "relative_intensity": null, "raman_active": true, "kinetic_energy": "O 59%, Ge 33%"}, {"frequency_cm-1": 306, "symmetry": "Au (∥ b)", "relative_intensity": 0, "raman_active": false, "kinetic_energy": "O 88%"}, {"frequency_cm-1": 319, "symmetry": "Bu (⊥ b)", "relative_intensity": 19, "raman_active": false, "kinetic_energy": "O 80%, Ge 17%", "motion": "bends GeO₄ groups"}, {"frequency_cm-1": 322, "symmetry": "Ag", "relative_intensity": null, "raman_active": true, "kinetic_energy": "O 81%, Ge 16%"}, {"frequency_cm-1": 325, "symmetry": "Bg", "relative_intensity": null, "raman_active": true, "kinetic_energy": "O 95%", "motion": "bends GeO₄ groups"}, {"frequency_cm-1": 335, "symmetry": "Au (∥ b)", "relative_intensity": 65, "raman_active": false, "kinetic_energy": "O 93%", "motion": "stretches Lu–O"}, {"frequency_cm-1": 344, "symmetry": "Bg", "relative_intensity": null, "raman_active": true, "kinetic_energy": "O 97%", "motion": "stretches Lu–O"}, {"frequency_cm-1": 356, "symmetry": "Bu (⊥ b)", "relative_intensity": 64, "raman_active": false, "kinetic_energy": "O 91%", "motion": "stretches Lu–O"}, {"frequency_cm-1": 360, "symmetry": "Ag", "relative_intensity": null, "raman_active": true, "kinetic_energy": "O 97%", "motion": "stretches Lu–O"}, {"frequency_cm-1": 368, "symmetry": "Bg", "relative_intensity": null, "raman_active": true, "kinetic_energy": "O 93%", "motion": "stretches Lu–O"}, {"frequency_cm-1": 375, "symmetry": "Au (∥ b)", "relative_intensity": 23, "raman_active": false, "kinetic_energy": "O 93%", "motion": "stretches Lu–O"}, {"frequency_cm-1": 380, "symmetry": "Ag", "relative_intensity": null, "raman_active": true, "kinetic_energy": "O 98%", "motion": "stretches Lu–O"}, {"frequency_cm-1": 389, "symmetry": "Bu (⊥ b)", "relative_intensity": 51, "raman_active": false, "kinetic_energy": "O 85%", "motion": "bends GeO₄ groups"}, {"frequency_cm-1": 392, "symmetry": "Ag", "relative_intensity": null, "raman_active": true, "kinetic_energy": "O 96%", "motion": "stretches Lu–O"}, {"frequency_cm-1": 398, "symmetry": "Bg", "relative_intensity": null, "raman_active": true, "kinetic_energy": "O 90%", "motion": "bends GeO₄ groups"}, {"frequency_cm-1": 406, "symmetry": "Bu (⊥ b)", "relative_intensity": 52, "raman_active": false, "kinetic_energy": "O 82%, Ge 17%", "motion": "bends GeO₄ groups"}, {"frequency_cm-1": 409, "symmetry": "Au (∥ b)", "relative_intensity": 0, "raman_active": false, "kinetic_energy": "O 96%", "motion": "stretches Lu–O"}, {"frequency_cm-1": 414, "symmetry": "Bg", "relative_intensity": null, "raman_active": true, "kinetic_energy": "O 89%", "motion": "bends GeO₄ groups"}, {"frequency_cm-1": 427, "symmetry": "Ag", "relative_intensity": null, "raman_active": true, "kinetic_energy": "O 87%", "motion": "bends GeO₄ groups"}, {"frequency_cm-1": 433, "symmetry": "Au (∥ b)", "relative_intensity": 10, "raman_active": false, "kinetic_energy": "O 85%", "motion": "bends GeO₄ groups"}, {"frequency_cm-1": 455, "symmetry": "Au (∥ b)", "relative_intensity": 0, "raman_active": false, "kinetic_energy": "O 89%", "motion": "bends GeO₄ groups"}, {"frequency_cm-1": 458, "symmetry": "Ag", "relative_intensity": null, "raman_active": true, "kinetic_energy": "O 88%", "motion": "bends GeO₄ groups"}, {"frequency_cm-1": 462, "symmetry": "Bu (⊥ b)", "relative_intensity": 6, "raman_active": false, "kinetic_energy": "O 94%", "motion": "bends GeO₄ groups"}, {"frequency_cm-1": 462, "symmetry": "Bg", "relative_intensity": null, "raman_active": true, "kinetic_energy": "O 90%", "motion": "bends GeO₄ groups"}, {"frequency_cm-1": 468, "symmetry": "Ag", "relative_intensity": null, "raman_active": true, "kinetic_energy": "O 94%", "motion": "bends GeO₄ groups"}, {"frequency_cm-1": 492, "symmetry": "Bg", "relative_intensity": null, "raman_active": true, "kinetic_energy": "O 92%", "motion": "bends GeO₄ groups"}, {"frequency_cm-1": 496, "symmetry": "Bu (⊥ b)", "relative_intensity": 2, "raman_active": false, "kinetic_energy": "O 98%", "motion": "bends GeO₄ groups"}, {"frequency_cm-1": 511, "symmetry": "Au (∥ b)", "relative_intensity": 20, "raman_active": false, "kinetic_energy": "O 95%", "motion": "bends GeO₄ groups"}, {"frequency_cm-1": 549, "symmetry": "Bu (⊥ b)", "relative_intensity": 100, "raman_active": false, "kinetic_energy": "O 96%", "motion": "stretches Lu–O"}, {"frequency_cm-1": 576, "symmetry": "Bg", "relative_intensity": null, "raman_active": true, "kinetic_energy": "O 97%", "motion": "stretches Lu–O"}, {"frequency_cm-1": 591, "symmetry": "Au (∥ b)", "relative_intensity": 22, "raman_active": false, "kinetic_energy": "O 96%", "motion": "stretches Lu–O"}, {"frequency_cm-1": 613, "symmetry": "Ag", "relative_intensity": null, "raman_active": true, "kinetic_energy": "O 98%", "motion": "stretches Lu–O"}, {"frequency_cm-1": 723, "symmetry": "Bu (⊥ b)", "relative_intensity": 34, "raman_active": false, "kinetic_energy": "O 86%", "motion": "stretches Ge–O antisymmetrically"}, {"frequency_cm-1": 738, "symmetry": "Au (∥ b)", "relative_intensity": 5, "raman_active": false, "kinetic_energy": "O 85%", "motion": "stretches Ge–O antisymmetrically"}, {"frequency_cm-1": 741, "symmetry": "Bu (⊥ b)", "relative_intensity": 44, "raman_active": false, "kinetic_energy": "O 83%, Ge 17%", "motion": "stretches Ge–O antisymmetrically"}, {"frequency_cm-1": 742, "symmetry": "Bg", "relative_intensity": null, "raman_active": true, "kinetic_energy": "O 89%", "motion": "stretches Ge–O antisymmetrically"}, {"frequency_cm-1": 749, "symmetry": "Ag", "relative_intensity": null, "raman_active": true, "kinetic_energy": "O 88%", "motion": "stretches Ge–O antisymmetrically"}, {"frequency_cm-1": 756, "symmetry": "Au (∥ b)", "relative_intensity": 59, "raman_active": false, "kinetic_energy": "O 86%", "motion": "stretches Ge–O antisymmetrically"}, {"frequency_cm-1": 787, "symmetry": "Au (∥ b)", "relative_intensity": 1, "raman_active": false, "kinetic_energy": "O 84%, Ge 16%", "motion": "stretches Ge–O antisymmetrically"}, {"frequency_cm-1": 788, "symmetry": "Ag", "relative_intensity": null, "raman_active": true, "kinetic_energy": "O 86%", "motion": "stretches Ge–O antisymmetrically"}, {"frequency_cm-1": 797, "symmetry": "Bu (⊥ b)", "relative_intensity": 28, "raman_active": false, "kinetic_energy": "O 92%", "motion": "stretches Ge–O"}, {"frequency_cm-1": 809, "symmetry": "Ag", "relative_intensity": null, "raman_active": true, "kinetic_energy": "O 87%", "motion": "stretches Ge–O antisymmetrically"}, {"frequency_cm-1": 810, "symmetry": "Bu (⊥ b)", "relative_intensity": 43, "raman_active": false, "kinetic_energy": "O 93%", "motion": "stretches Ge–O"}, {"frequency_cm-1": 812, "symmetry": "Au (∥ b)", "relative_intensity": 0, "raman_active": false, "kinetic_energy": "O 100%", "motion": "stretches Ge–O symmetrically"}, {"frequency_cm-1": 818, "symmetry": "Bg", "relative_intensity": null, "raman_active": true, "kinetic_energy": "O 85%", "motion": "stretches Ge–O antisymmetrically"}, {"frequency_cm-1": 823, "symmetry": "Bg", "relative_intensity": null, "raman_active": true, "kinetic_energy": "O 95%", "motion": "stretches Ge–O"}, {"frequency_cm-1": 832, "symmetry": "Ag", "relative_intensity": null, "raman_active": true, "kinetic_energy": "O 97%", "motion": "stretches Ge–O"}, {"frequency_cm-1": 838, "symmetry": "Bg", "relative_intensity": null, "raman_active": true, "kinetic_energy": "O 89%", "motion": "stretches Ge–O"}]}, "structure": {"cell": {"a": 14.686, "b": 6.734, "c": 10.281, "beta": 121.82}, "sites": [["Lu", "8f", 0.0361, 0.2416, 0.4676], ["Lu", "8f", 0.137, 0.1271, 0.8389], ["Ge", "8f", 0.1857, 0.4035, 0.3081], ["O", "8f", 0.0166, 0.0987, 0.8973], ["O", "8f", 0.0834, 0.4889, 0.1299], ["O", "8f", 0.118, 0.2001, 0.3286], ["O", "8f", 0.1946, 0.1577, 0.6775], ["O", "8f", 0.2054, 0.4227, 0.9459]], "relaxed_in": "r²SCAN", "starting_structure": "a calculated one from the Materials Project"}, "ground_state": {"method": "r²SCAN", "program": "dft", "energy_above_hull_meV_per_atom": 19, "magnetic_order": "none"}, "notes_on_the_results": {"notes": ["The Born charges, as means over directions and each element's atoms, are 3.70 for Lu, 3.30 for Ge and −2.14 for O. A line's dipole needn't follow from the mean Born charges, since their principal values run from −3.13 to −1.17 for O.", "The remaining notes are on the crystal's structure and ground state.", "Another structure of this formula, one from the Materials Project in space group P2_1/c, lies 6 meV per atom below the crystal."]}, "run_times": {"this_property": ["r²SCAN DFPT Γ-point phonons, permittivity and Born charges with their ground state (32 atoms, 30 k-points, further k-points of its own for the field's response): 8 s on one H100 GPU."]}}